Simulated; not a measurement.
{"formula": "Tl5Se2I", "space_group": "I4/mcm", "property": "surface energy and band edges", "of": {"face": "(1 1 2)", "termination": "half a plane of Tl, with Tl at 0.30 Å beneath it as cut"}, "method": {"name": "r²SCAN+rVV10 on a slab, with HSE06 for the band edges that are marked so", "program": "dft", "known_error": "In our tests on ten faces, ionisation energies were on average 0.4 eV off in HSE06 and 0.8 in r²SCAN, and up to 1.1 and 1.7 too low (MgO), and seven faces' affinities 0.3 and 0.4 eV off on average, and up to 0.9 and 1.2; the surface energy is untested."}, "notes": ["The cut leaves half of one plane on each side, and a face that ends in a whole plane can have very different values.", "The slab is bare and stoichiometric. A learned potential (PET-OMat) chose its cut and starting positions, from which r²SCAN+rVV10 relaxed it, with its middle held. A reconstruction may have been missed.", "The remaining notes are on the crystal's structure and ground state.", "Without spin–orbit coupling, a narrow gap in r²SCAN+rVV10 of a compound of Sb, Te, Hg or Tl can be too wide as well as too narrow.", "With spin–orbit coupling a gap in r²SCAN+rVV10 is usually too narrow, so it needn't be nearer the real one than the gap without."], "values": {"surface_energy_J_per_m2": 0.31, "ionisation_energy_eV": 4.02, "electron_affinity_eV": 3.11, "ionisation_energy_hse06_eV": 4.03, "electron_affinity_hse06_eV": 3.0, "gap_at_face_eV": 0.91, "tensile_surface_stress_averaged_over_directions_N_per_m": 0.3, "outer_atoms_move_out_from_slab_middle_A": {"Tl": -0.11}}, "structure": {"cell": {"a": 8.671, "c": 13.521}, "sites": [["Tl", "4c", 0, 0, 0], ["Tl", "16l", 0.1436, 0.6436, 0.1399], ["Se", "8h", 0.3385, 0.8385, 0], ["I", "4a", 0, 0, 0.25]], "relaxed_in": "r²SCAN+rVV10", "starting_structure": "a calculated one from the Materials Project", "slab": {"atoms": 80, "thickness_A": 22.7, "surface_cell": {"a": 9.13, "b": 12.26, "gamma": 90.0}}}, "ground_state": {"method": "r²SCAN+rVV10", "program": "dft", "energy_above_hull_meV_per_atom": 0, "magnetic_order": "none"}, "notes_on_the_results": {"notes": ["The cut breaks 8.9 Tl–Se (3.05 to 3.26 Å) and 5.4 Tl–I (3.38 to 3.65 Å) bonds per nm², besides 1.8 Tl–Tl (3.52 Å) contacts, for the two new faces together.", "The values leave out spin–orbit coupling, which takes the crystal's gap from 0.91 to 0.73 eV, and can move both band edges."]}, "run_times": {"this_property": ["The learned potential PET-OMat, first guess at the structure, which DFT may not use (16 atoms): 11 s on 4 vCPUs (AMD EPYC).", "The learned potential PET-OMat, screening and relaxations of candidate slabs, 3 runs (at most 128 atoms): from 91 s (1 face) to 8.2 min (12 faces) on 16 vCPUs, summing to 12 min.", "r²SCAN+rVV10 relaxation in a fixed cell, 8 runs (cell with vacuum): from 31 s (32 atoms, 9 k-points, 5 steps) to 4.8 min (96 atoms, 6 k-points, 5 steps) on 16 vCPUs, summing to 19 min.", "r²SCAN+rVV10 single point, 12 runs: from 26 s (48 atoms, 16 k-points, cell with vacuum) to 3.5 min (96 atoms, 8 k-points, cell with vacuum) on 16 vCPUs, summing to 15 min.", "r²SCAN+rVV10 single point, 3 runs: from 51 s (16 atoms, 80 k-points) to 1.7 min (16 atoms, 96 k-points) on 4 vCPUs (Intel Xeon), summing to 3.5 min.", "r²SCAN+rVV10 single point with band energies, 4 runs (cell with vacuum): from 3.0 min (48 atoms, 16 k-points, bands at 11 k-points) to 15 min (96 atoms, 8 k-points, bands at 14 k-points) on 16 vCPUs (Intel Xeon), summing to 29 min.", "r²SCAN+rVV10 single point with band energies, 2 runs (16 atoms, bands at 1 k-point): 19 s (3×3×3 k-mesh) and 30 s (75 k-points) on 4 vCPUs (Intel Xeon).", "HSE06 single point with band energies (16 atoms, 3×3×3 k-mesh, bands at 2 k-points): 41 s on 16 vCPUs (AMD EPYC).", "HSE06 single point, 4 runs (4 k-points, cell with vacuum): from 98 s (32 atoms) to 14 min (64 atoms) on 16 vCPUs (Intel Xeon), summing to 32 min.", "Together these used 29 vCPU-hours.", "These runs were for 4 cuts of its faces together."]}}